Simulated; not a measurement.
{"formula": "MgAgAu4", "space_group": "C2/m", "property": "optical response and colour of a metal", "method": {"name": "r²SCAN", "program": "dft", "known_error": "In our tests on 21 metals, its reflectance near 633 nm missed the measured one by 4 percentage points in the median, but by 19 to 28 in copper, TiN and AuAl₂, and in an earlier test by 38 in VN."}, "notes": ["The spectrum is that of independent particles, without local fields or spin–orbit coupling. The free electrons' damping isn't calculated, but taken as 0.1 eV. The transitions between bands are smeared by 0.1 eV, and their lifetimes, which would smooth peaks and dips, are left out.", "A reflectance is a flat surface's at normal incidence, and the colour is that of its mirror reflection in daylight. They and ε are means over polarisations. The film is free-standing and has that mean ε, and the sunlight is AM1.5G. The sphere is far smaller than the wavelength, and a value for a range is a mean over photon energy.", "r²SCAN puts the filled d bands of Au too high, so any transitions from them begin too low, in a true metal by some tenths of an eV.", "The lowest plasmon is taken as the first energy at which ε₁ rises through zero with an ε₂ under 2, or under 5 if that zero is sharp."], "structure": {"cell": {"a": 5.008, "b": 8.787, "c": 5.016, "beta": 108.99}, "sites": [["Mg", "2a", 0, 0, 0], ["Ag", "2d", 0, 0.5, 0.5], ["Au", "4g", 0, 0.3342, 0], ["Au", "4h", 0, 0.1631, 0.5]], "relaxed_in": "r²SCAN", "starting_structure": "a calculated one from the Alexandria database"}, "values": {"unscreened_plasma_energy_of_free_electrons_eV": 7.66, "least_unscreened_plasma_energy_over_polarisations_eV": 7.38, "polarisation_of_plasmon_and_onset": "none, as they are those of the mean ε", "lowest_plasmon_eV": null, "interband_onset_eV": null, "reflectance_percent": {"450 nm": 47, "550 nm": 78, "633 nm": 83, "650 nm": 84}, "permittivity_at_633_nm": {"ε1": -16, "ε2": 7.1}, "interband_ε2": {"0.5 eV": 42, "0.75 eV": 25, "1 eV": 25, "1.25 eV": 19, "1.5 eV": 13, "2 eV": 6.0, "3 eV": 6.4, "5 eV": 4.4}, "plasmonic_quality_−ε1/ε2_at_633_nm": 2.2, "colour_CIELAB": {"L*": 90, "a*": -4, "b*": 23, "C*": 24}, "sunlight_absorbed_by_an_opaque_piece_percent": 21, "daylight_through_a_10_nm_film_percent": 46, "width_of_hyperbolic_range_eV": 0.0, "absorption_of_a_small_sphere_in_water_um2_per_um3": {"400 to 700 nm": 31, "700 to 1350 nm": 2.1}, "mean_interband_ε2_from_800_to_2500_nm": 23}, "ground_state": {"method": "r²SCAN", "program": "dft", "energy_above_hull_meV_per_atom": 35, "magnetic_order": "none"}, "notes_on_the_results": {"notes": ["The free electrons' plasma energy is 7.66 eV (8.1 at 54° from c, 7.5 along b and 7.4 at 35° from a). The mean ε₁ first rises through zero at 6.10 eV, but with an ε₂ of 3.5 that is too damped to count as a plasmon. With such a loss a zero counts only if its width is under a fifth of its energy, and this one's width is more than that energy. The mean ε has no plasmon up to 23 eV.", "Up to 8 eV, the mean ε₂ of the transitions between bands has a local peak of 7.3 at 3.5 eV. It is already over 1 at 0.3 eV, the lowest energy that is looked at, so no onset is given.", "At 633 nm, depending on the polarisation, the reflectance runs from 78 to 87%, a contrast of 9 points.", "Between 0.5 and 5 eV, a small sphere of it in water absorbs with its most prominent peak at 2.57 eV, where its cross-section for each volume is 59 μm² per μm³ and ε is −3.4 + 3.0i for the polarisation that absorbs most. By 5 eV that cross-section has risen further, to 94. The sphere's plasmon needs ε₁ near −3.5 and a small ε₂.", "From 6.05 eV to 6.17 eV, ε₁ is negative for one polarisation and positive for another. But to count as hyperbolic it has to be larger in size than ε₂ in both, and no such range is 0.05 eV wide. Within that stretch it comes nearest at 6.11 eV, where ε is −0.06 + 3.3i at 46° from a and 0.05 + 3.6i along b."]}, "run_times": {"this_property": ["r²SCAN single point with independent-particle optics (6 atoms, 576 k-points, 288-point k-mesh for the optics, 87 bands, k·p interpolation between the k-points): 94 s on 4 vCPUs (AMD EPYC)."]}}